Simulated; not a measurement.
{"formula": "SiTeS", "space_group": "P2_1/c", "property": "band gap under pressure", "method": {"name": "r²SCAN+rVV10, from cells of slightly less and more volume with the shape and atoms relaxed, at 0 K", "program": "dft", "known_error": "In our tests of r²SCAN on nine mostly stiff crystals without moments, the gap's dE/d ln V was on average 1.0 eV from the measured one and its dE/dP 7 meV per GPa, though a soft crystal's error per GPa can be many times that."}, "notes": ["Its molecules, chains or layers are only weakly bound to one another, so the modulus, and any slope per GPa, is rough.", "The slopes leave out spin–orbit coupling, which can change them.", "The remaining notes are on the crystal's structure and ground state.", "The gap in r²SCAN+rVV10 is typically 20 to 30% too narrow, by our tests."], "caution": "The crystal's structure or ground state is in some doubt; see the notes after the results.", "values": {"gap_slope_with_pressure_meV_per_GPa": -156, "gap_slope_with_log_volume_eV": 2.12, "least_direct_gap_slope_with_log_volume_eV": 2.09, "hydrostatic_bulk_modulus_GPa": 13.6}, "structure": {"cell": {"a": 7.453, "b": 7.688, "c": 6.668, "beta": 113.81}, "sites": [["Si", "4e", 0.1302, 0.1245, 0.1346], ["Te", "4e", 0.2853, 0.1142, 0.5475], ["S", "4e", 0.1845, 0.6217, 0.5176]], "relaxed_in": "r²SCAN+rVV10", "starting_structure": "a calculated one, made by putting other elements into a structure from the Materials Project or the Crystallography Open Database and relaxing it with the learned potential PET-OMat"}, "ground_state": {"method": "r²SCAN+rVV10", "program": "dft", "energy_above_hull_meV_per_atom": 28, "band_gap_eV": 2.15, "band_gap_with_spin_orbit_eV": 2.12, "magnetic_order": "none"}, "notes_on_the_results": {"notes": ["With 2% less and more volume (steps of 0.02 in ln V), and the shape and atoms relaxed, the pressure changes by +0.29 and −0.25 GPa, which is a bulk modulus of 13.6 GPa. Each 1% of volume changes a by 0.49%, b by 0.29% and c by 0.21%, and the angles too.", "The r²SCAN+rVV10 gap changes by −44 meV when squeezed and by +41 meV when stretched, so dE/d ln V is 2.12 eV and dE/dP is −156.0 meV per GPa.", "The least direct gap changes by −42 meV when squeezed and by +41 meV when stretched, so its dE/d ln V is 2.09 eV and its dE/dP is −154.1 meV per GPa.", "The remaining notes are on the crystal's structure and ground state.", "The crystal's relaxation moved far from the starting structure."]}, "run_times": {"this_property": ["r²SCAN+rVV10 relaxation in a fixed cell, 9 runs (12 atoms, 120 k-points): from 8 s (1 step) to 20 s (5 steps) on 16 vCPUs (AMD EPYC), summing to 1.9 min.", "r²SCAN+rVV10 single point with band energies, 3 runs (12 atoms, 36 k-points, bands at 43 k-points): 5 to 7 s each on 16 vCPUs (AMD EPYC), summing to 18 s.", "Together these used 35 vCPU-minutes."]}}